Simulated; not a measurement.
{"formula": "Sr2Al6O11", "space_group": "Pnnm", "property": "point defect", "of": {"defect": "Cl on O's site", "site": ["O", "4g", 0.062, 0.2966, 0]}, "method": {"name": "HSE06 supercell at one k-point, with the atoms relaxed from where r²SCAN left them after a search in PBEsol, and corrected for its size, with r²SCAN's changes of energy in a larger supercell of 304 atoms", "program": "VASP 6.6.1, with our DFT code for the band gap and the permittivities, and pydefect 0.10.1 for the correction", "known_error": "Twenty donors' levels were 0.13 eV from measured ones on average, but the eight deeper than 0.1 eV were 0.3 off and the worst 1.2; those tests had no larger supercell and no relaxation in the hybrid."}, "notes": ["The remaining notes are on the crystal's structure and ground state.", "The gap in r²SCAN is typically 20 to 30% too narrow, by our tests."], "caution": "Some of these results are doubtful; see the notes after them.", "structure": {"cell": {"a": 4.883, "b": 21.936, "c": 8.404}, "sites": [["Sr", "4g", 0.0392, 0.1545, 0], ["Sr", "4g", 0.3818, 0.6386, 0], ["Al", "2a", 0, 0, 0], ["Al", "2c", 0, 0.5, 0], ["Al", "4e", 0, 0, 0.3331], ["Al", "8h", 0.0085, 0.4256, 0.321], ["Al", "8h", 0.1191, 0.286, 0.2054], ["O", "4g", 0.062, 0.2966, 0], ["O", "4g", 0.3294, 0.4551, 0], ["O", "4g", 0.3267, 0.0558, 0], ["O", "8h", 0.0033, 0.6537, 0.3187], ["O", "8h", 0.0246, 0.7843, 0.2629], ["O", "8h", 0.1504, 0.9513, 0.163], ["O", "8h", 0.1773, 0.5482, 0.1583]], "relaxed_in": "r²SCAN", "starting_structure": "a measured one from the Crystallography Open Database"}, "values": {"host_band_gap_eV": 5.94, "stable_charges": [1, -1], "further_charges_may_be_stable": true, "transition_levels": [{"charges": "+1/-1", "above_valence_band_eV": 4.87, "below_conduction_band_eV": 1.08}]}, "ground_state": {"method": "r²SCAN", "program": "our DFT code", "energy_above_hull_meV_per_atom": 0, "magnetic_order": "none"}, "notes_on_the_results": {"notes": ["Charges from +1 to −1 were calculated, in a supercell of 152 atoms whose images lie 9.7 Å apart. There, at one mean-value k-point, away from Γ, VASP relaxed 39 defect structures with PBEsol, and then, with r²SCAN, the best at each charge that the defect held. A relaxation stops, often at its first step in the second functional, once it is predicted to gain under 4 meV more in the first or 8 meV in the second, and that gain is counted. One that runs out of steps may have up to 50 meV left. The size correction (after Kumagai and Oba) uses a static permittivity of 9.9 to 11.2 by axis. Each of three sites of O had its own search through the charges. The numbers here are for the site O1, on which the defect costs least in r²SCAN, to within 0.05 eV, at a charge of −1. Of the seven sites that O has, only three were calculated.", "VASP then relaxed the perfect cell and three of the defect's structures in HSE06, on the same lattice. The perfect cell's atoms moved by up to 0.01 Å, which gained 0.02 eV, and the defect's structures were given the same moves beforehand. The valence-band top is the perfect cell's highest level, moved by r²SCAN's step from its k-point to the true top. The gap of 5.94 eV is HSE06's by our DFT code on r²SCAN's structure, plus the 0.01 eV by which relaxing widened it at the cell's k-point.", "With r²SCAN, VASP also relaxed the states that are stable or nearly so in a larger supercell, of 304 atoms whose images lie 12.9 Å apart, and corrected them likewise. That changed their energies by −0.01 eV at +1, −0.08 eV at 0 and −0.01 eV at −1. HSE06 wasn't run in that cell, and its energies at those charges are given the same changes.", "As the Fermi level rises through the gap, the defect's charge goes from +1 to −1. (+1/−1) lies 4.87 eV above the valence-band top and 1.08 eV below the conduction-band bottom. It takes more than one electron at once, but there the charge 0 lies 0.09 eV higher, so near that a negative U isn't shown.", "Counting from the valence-band top, the study from r²SCAN's energies, in HSE06's gap of 5.93 eV on r²SCAN's structure, has (+1/−1) at 4.91 eV.", "At a charge of +1, it has 2 Al at 2.27 Å and 2 Sr at 2.83 to 3.08 Å, where O had 2 Al at 1.76 Å and 2 Sr at 2.58 to 3.07 Å, and lies 0.4 Å off the site. At a charge of −1, it has 4 Al at 2.61 to 3.10 Å, 7 O at 2.76 to 2.97 Å and 3 Sr at 2.90 to 3.10 Å, where O had 2 Al at 1.76 Å, 1 Sr at 2.58 Å and 2 O at 2.87 Å (of which 2 Al are now 3.23 Å away), and lies 2.7 Å off the site.", "The defect's own relaxation in HSE06 gained 0.02 eV at +1, 0.03 eV at 0 and 0.02 eV at −1.", "The following capture's numbers are only for information, and aren't settled, since one of its two states isn't counted as stable. At a charge of −1 the defect can capture a hole from the valence-band top, which frees 4.78 eV. The atoms then rearrange, by 20.7 amu^½ Å in mass-weighted distance, and give 2.94 eV to phonons, so the emission peaks at 1.84 eV. Of that relaxation, 0.27 eV is the correction for the cell's size, mostly for the ions' polarisation beyond it. The motion and its forces are only those within the cell. An atom moves by 1.5 Å or more, so that distance is too long if a like site lies nearer. By the forces that set off that motion, the phonons' mean energy is 43 meV, and so the Huang–Rhys factor is 68. That makes the band 0.84 eV wide at half its height in the cold, and 1.02 eV at 300 K. The two states' parabolas cross 0.29 eV up, which is the classical barrier to capture without light. Any error in HSE06's gap passes into these energies. This capture is at the level (0/−1), 4.78 eV above the valence-band top and 1.16 eV below the conduction-band bottom. That isn't among the levels above, since the state at a charge of 0 misses being stable by 0.09 eV where it comes nearest. In that state, with one unpaired electron and 33% of the atoms' spin on one Al, it has 2 Al at 2.18 to 2.81 Å and 2 Sr at 2.84 to 3.05 Å, where O had 2 Al at 1.76 Å and 2 Sr at 2.58 to 3.07 Å, and one Al atom has moved 1.0 Å away from the defect's site.", "The levels on the other sites are only for information, and are from r²SCAN's energies in the first supercell, counted from HSE06's valence-band top. On O6 it costs 0.11 eV more in mid-gap, and has (+1/−1) at 5.50 eV. On O7 it costs 0.49 eV more in mid-gap, and has (+1/−1) unsettled at 5.23 eV. So a lower state on another site may have been missed.", "At a charge of −1 it has moved so far that it is really an interstitial beside a vacancy. Only the nearest neighbours are listed, so longer bonds may be left out. An element's sites are numbered in the order in which the structure lists them.", "HSE06 often makes so wide a gap too narrow, by a few tenths of an eV or, in the widest, by over 2 eV, so levels may lie further from one edge or both than is given, and one just inside the true gap may be missed."]}, "run_times": {"this_property": ["Our DFT code, r²SCAN single point (76 atoms, 12 k-points): 35 s on 4 vCPUs (Intel Xeon 6975P-C).", "Our DFT code, HSE06 single point with band energies (76 atoms, 8 k-points, bands at 4 k-points): 5.3 min on 32 vCPUs (AMD EPYC).", "Our DFT code, r²SCAN single point with band energies (76 atoms, 24 k-points, bands at 4 k-points): 20 s on 16 vCPUs (AMD EPYC).", "Our DFT code, r²SCAN DFPT Γ-point phonons, permittivity and Born charges with their ground state (76 atoms, 12 k-points, further k-points of its own for the field's response): 8.7 min on 16 vCPUs (AMD EPYC).", "pydefect, finite-size charge corrections, 50 runs: 2 to 6 s each on 4 vCPUs, summing to 2.2 min.", "Its runs, timed or not, include those on the perfect crystal, and the semilocal search for the defect's structures."]}}